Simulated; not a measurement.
{"formula": "LaLuO3", "space_group": "Pnma", "property": "point defect", "of": {"defect": "N on O's site", "site": ["O", "8d", 0.1963, 0.5637, 0.6947]}, "method": {"name": "r²SCAN supercell at one k-point, searched from several starting structures in PBEsol, corrected for its size, and set against HSE06's band edges", "program": "VASP 6.6.1, with our DFT code for the band edges and the permittivity, and pydefect 0.10.1 for the correction", "known_error": "Twenty-four acceptors' levels were 0.26 eV from measured ones on average, and mostly too deep; formation energies were 0.5 eV off for Schottky and Frenkel pairs, nearly all in halides, and a like calculation of neutral oxygen vacancies was 0.8 eV off."}, "notes": ["Only the nearest neighbours are listed, so longer bonds may be left out.", "The remaining notes are on the crystal's structure and ground state.", "The gap in r²SCAN is typically 20 to 30% too narrow, by our tests."], "caution": "Some of these results are doubtful; see the notes after them.", "structure": {"cell": {"a": 6.009, "b": 8.373, "c": 5.818}, "sites": [["La", "4c", 0.0491, 0.25, 0.4856], ["Lu", "4a", 0, 0, 0], ["O", "4c", 0.4498, 0.25, 0.62], ["O", "8d", 0.1963, 0.5637, 0.6947]], "relaxed_in": "r²SCAN", "starting_structure": "a calculated one from the Materials Project"}, "values": {"stable_charges": null, "transition_levels": null, "formation_energy_with_fermi_level_at_valence_band_top_eV": null, "formation_energy_with_fermi_level_in_mid_gap_eV": null}, "ground_state": {"method": "r²SCAN", "program": "our DFT code", "energy_above_hull_meV_per_atom": 0, "magnetic_order": "none"}, "notes_on_the_results": {"notes": ["Charges from +3 to −1 were calculated, in a supercell of 80 atoms whose images lie 11.6 Å apart. There, at one mean-value k-point, away from Γ, VASP relaxed 21 defect structures with PBEsol, and then, with r²SCAN, the best at each charge that the defect held. A relaxation stops, often at its first step in the second functional, once it is predicted to gain under 4 meV more in the first or 8 meV in the second, and that gain is counted. One that runs out of steps may have up to 50 meV left. The size correction (after Kumagai and Oba) uses a static permittivity of 27 to 39 by axis. Of two sites it is on the one that is lowest at a charge of −1, by 0.02 eV in PBEsol. Its other charges were started only there, and on another site its levels may differ.", "The band edges are HSE06's, by our DFT code, 6.4 eV apart. Aligned by the mean electrostatic potential, HSE06's valence-band top lies 0.96 eV below r²SCAN's, and its conduction-band bottom 0.70 eV above r²SCAN's, whose gap is 4.70 eV with the supercell's settings. Unless it is said below, a deep level stays put while those edges move, so its depth changes by that edge's shift.", "The defect's levels aren't settled, since r²SCAN puts Lu's 4f levels so high that they make much of the valence-band top, and would take a hole that belongs elsewhere.", "What follows is what came out all the same, and none of it is settled. As the Fermi level rises through the gap, the defect's charge goes from +3 to +2, then 0, then −1. (+3/+2) lies 0.52 eV above the valence-band top and 5.84 eV below the conduction-band bottom. (+2/0) lies 1.30 eV above the valence-band top and 5.07 eV below the conduction-band bottom. It takes more than one electron at once, but there the charge +1 lies 0.06 eV higher, so near that a negative U isn't shown. (0/−1) lies 2.14 eV above the valence-band top and 4.22 eV below the conduction-band bottom.", "At a charge of −1, it has 2 Lu at 2.18 Å and 2 La at 2.32 to 2.67 Å, where O had 2 Lu at 2.21 Å and 2 La at 2.39 to 2.76 Å. At a charge of 0, with one unpaired electron and 70% of the atoms' spin on one N, it has 2 Lu at 2.27 Å and 3 La at 2.39 to 2.91 Å, where O had 2 Lu at 2.21 Å and 3 La at 2.39 to 3.03 Å. At a charge of +2, with one unpaired electron and 59% of the atoms' spin on one N, it has 1 O at 1.41 Å, 1 Lu at 2.36 Å and 1 La at 2.57 Å, where O had 2 Lu at 2.21 Å and 2 La at 2.39 to 2.76 Å (of which 1 La is now 2.63 Å away and 1 Lu is now 2.45 Å away), and lies 0.7 Å off the site, and one O atom has moved 1.3 Å towards the defect's site. At a charge of +3, it has 1 O at 1.33 Å, 1 Lu at 2.39 Å and 1 La at 2.63 Å, where O had 2 Lu at 2.21 Å and 2 La at 2.39 to 2.76 Å (of which 1 La is now 2.72 Å away and 1 Lu is now 2.41 Å away), and lies 0.7 Å off the site, and one O atom has moved 1.5 Å towards the defect's site.", "Formation energy, not settled: 0.97 eV with the Fermi level in mid-gap (−1.10 eV at the valence-band top and −2.21 eV at the conduction-band bottom), under the conditions of growth that favour the defect most, with chemical potentials, counted from the elements at 0 K, of −1.03 eV for N and −4.40 eV for O, in equilibrium with N₂ gas at 1000 K and 1 bar, solid La₂O₃ from the Materials Project and solid LuN from the Materials Project. Where the energy is below zero, the defect would form until it had moved the Fermi level.", "At a charge of 0 the defect can capture an electron from the conduction-band bottom, which frees 4.22 eV. Its luminescence isn't settled, since its levels aren't, so these numbers are only for information. The atoms then move, by 2.9 amu^½ Å in mass-weighted distance, and give 0.87 eV to phonons, so the emission peaks at 3.34 eV. Of that relaxation, 0.36 eV is the correction for the cell's size, mostly for the ions' polarisation beyond it. The motion and its forces are only those within the cell. By the forces that set off that motion, the phonons' mean energy is 47 meV, and so the Huang–Rhys factor is 18. That makes the band 0.48 eV wide at half its height in the cold, and 0.56 eV at 300 K. The two states' parabolas cross 3.2 eV up, which is the classical barrier to capture without light. Any error in HSE06's gap passes into these energies.", "Much of the conduction-band bottom lies on La, whose 4f levels r²SCAN misplaces, so the defect's levels are less sure than usual."]}, "run_times": {"this_property": ["Our DFT code, r²SCAN single point (20 atoms, 36 k-points): 9 s on 4 vCPUs (Intel Xeon 6975P-C).", "Our DFT code, HSE06 single point with band energies (20 atoms, 24 k-points, bands at 1 k-point): 79 s on 16 vCPUs (AMD EPYC).", "Our DFT code, r²SCAN single point with band energies (20 atoms, 64 k-points, bands at 4 k-points): 56 s on 4 vCPUs (Intel Xeon).", "Our DFT code, r²SCAN DFPT Γ-point phonons, permittivity and Born charges with their ground state (20 atoms, 36 k-points, further k-points of its own for the field's response): 2.8 min on 4 vCPUs (Intel Xeon 6975P-C).", "pydefect, finite-size charge corrections, 25 runs: 2 to 6 s each on 4 vCPUs, summing to 72 s.", "Its runs, timed or not, include those on the perfect crystal, and any on an element, but not those behind its hull of competing phases."]}}